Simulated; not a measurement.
{"formula": "Si2H2S3", "space_group": "P-42_1c", "property": "band gap", "method": {"name": "HSE06, without phonons or spin–orbit coupling, but for the values that name the coupling", "program": "dft", "known_error": "In our tests on crystals of molecules or rare-gas atoms, HSE06's gap was 2 to 4.6 eV narrower than our G₀W₀'s and 3.8 narrower than one measured band gap, though 0.3 above one edge of absorption."}, "structure": {"cell": {"a": 7.661, "c": 8.725}, "sites": [["Si", "8e", 0.0664, 0.2083, 0.1341], ["H", "8e", 0.1112, 0.3593, 0.2312], ["S", "4c", 0, 0, 0.2862], ["S", "8e", 0.1503, 0.706, 0.9984]], "relaxed_in": "r²SCAN+rVV10", "starting_structure": "a calculated one from the Materials Project"}, "values": {"band_gap_eV": 4.24, "gap_type": "direct", "valence_top_at": "Γ", "conduction_bottom_at": "Γ", "least_direct_gap_eV": 4.24, "band_gap_with_spin_orbit_eV": 4.24}, "ground_state": {"method": "r²SCAN+rVV10", "program": "dft", "energy_above_hull_meV_per_atom": 0, "band_gap_eV": 3.58, "magnetic_order": "none"}, "notes_on_the_results": {"notes": ["Spin–orbit coupling doesn't change the gap in r²SCAN on this structure, and so is taken not to change HSE06's.", "The remaining notes are on the crystal's structure and ground state.", "An estimate puts this formula's other structure higher. It rests on a stored DFT result in the DFT code's r²SCAN, shifted by a fit to the scale of the DFT code's r²SCAN+rVV10. Only the shift depends on a structure that a learned potential relaxed."]}, "run_times": {"this_property": ["HSE06 single point with band energies (28 atoms, 3×3×3 k-mesh, bands at 5 k-points): 24 s on 16 vCPUs (AMD EPYC).", "r²SCAN single point (28 atoms, 3×3×3 k-mesh): 11 s on 4 vCPUs (AMD EPYC).", "r²SCAN single point (28 atoms, 5×5×5 k-mesh): 10 s on 16 vCPUs (AMD EPYC).", "r²SCAN single point with band energies (28 atoms, 3×3×3 k-mesh, bands at 29 k-points): 13 s on 16 vCPUs (AMD EPYC).", "r²SCAN single point with band energies (28 atoms, 3×3×3 k-mesh, bands at 6 k-points): 13 s on 4 vCPUs (AMD EPYC).", "r²SCAN+SOC single point with band energies (28 atoms, 3×3×3 k-mesh, with a search for the band edges over many further k-points): 80 s on 16 vCPUs (AMD EPYC).", "Together these used 35 vCPU-minutes.", "Of these, the runs added for a study of the band edges with spin–orbit coupling (methods run: r²SCAN, r²SCAN+SOC) used 29 vCPU-minutes.", "A calculation may also rest on runs that weren't added for it."]}}